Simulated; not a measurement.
{"formula": "Ba3GeS5", "space_group": "I4/mcm", "property": "lattice thermal conductivity", "of": {"temperature_K": 300}, "method": {"name": "the phonons' Boltzmann equation with three-phonon, four-phonon and isotope scattering, and wave-like tunnelling between branches, on forces from r²SCAN+rVV10", "program": "The DFT code, phono3py 4.13 and FourPhonon 1.3, with our own scripts for the force constants", "known_error": "In our test of r²SCAN near 300 K on 7 crystals with such strongly damped phonons, it was typically a factor of 1.4 from the measured value, and mostly too low."}, "notes": ["The crystal is taken as perfectly ordered, and any mixing of its elements on one kind of site, as in a solid solution, would usually lower the conductivity, and greatly if their masses differ widely.", "The conductivity is a mean over directions, for the perfect lattice as it is at 0 K, whether or not that survives to this temperature.", "The force constants were fitted to the forces in 66 randomly displaced supercells, with Born charges found by perturbation theory with r²SCAN.", "The strongest bonds set the cubic forces' share, which says little of a loosely held atom.", "The carriers' medians are weighted by the heat that each mode carries, and that of the free path needn't be the product of the other two. These medians follow whichever modes still carry the heat, so more scattering can raise them.", "Branches are counted from the lowest at each wavevector.", "The phonons' mesh has 490 wavevectors, and a listed mode's share of the heat is that of all its equivalent wavevectors together. The modes nearest Γ also stand for the longer waves that the mesh misses, so their shares, and those of the lowest frequencies, depend on the mesh. The four-phonon rates are sampled at random, so the lifetime and share of a mode that is scattered mostly that way can be far off.", "Tunnelling between branches is in the conductivity, and is left out of the shares of the heat and of the medians.", "An element's sites are numbered in the order in which the structure lists them.", "Wavevectors q are in the reciprocal axes of the conventional cell.", "The remaining notes are on the crystal's structure and ground state.", "The gap in r²SCAN+rVV10 is typically 20 to 30% too narrow, by our tests."], "caution": "Some of these results are doubtful; see the notes after them.", "structure": {"cell": {"a": 8.416, "c": 13.759}, "sites": [["Ba", "4a", 0, 0, 0.25], ["Ba", "8h", 0.1638, 0.6638, 0], ["Ge", "4b", 0, 0.5, 0.25], ["S", "4c", 0, 0, 0], ["S", "16l", 0.1453, 0.6453, 0.3482]], "relaxed_in": "r²SCAN+rVV10", "starting_structure": "a calculated one from the Alexandria database"}, "values": {"conductivity_W_per_m_K": 0.78, "conductivity_by_axis_W_per_m_K": {"a": 0.75, "b": 0.75, "c": 0.85}, "isotopically_pure_conductivity_W_per_m_K": 0.79, "conductivity_in_100_nm_grains_W_per_m_K": 0.69, "conductivity_by_axis_within_one_100_nm_grain_W_per_m_K": {"a": 0.66, "b": 0.66, "c": 0.75}, "frequency_below_which_heat_is_carried_in_100_nm_grains_cm-1": {"50%": 40, "90%": 149}, "percent_of_heat_by_the_lowest_three_branches_in_100_nm_grains": 59, "lattice_thermal_diffusivity_mm2_per_s": 0.55, "isochoric_heat_capacity_MJ_per_m3_K": 1.43, "heat_carriers": {"median_free_path_nm": 9.3, "median_speed_km_per_s": 2.1, "median_lifetime_ps": 3.9, "percent_of_heat_capacity_that_carries_half_the_heat": 0.79}, "frequency_below_which_heat_is_carried_cm-1": {"50%": 36, "90%": 137}, "percent_of_heat_by_frequency_cm-1": {"0 to 25": 32, "25 to 50": 35, "50 to 75": 9, "75 to 100": 7, "100 to 125": 6, "125 to 150": 3, "150 to 175": 1, "175 to 200": 2, "200 to 225": 2, "over 225": 4}, "percent_of_heat_by_branch": {"1": 28, "2": 20, "3": 17, "4": 3, "5": 1, "6": 1, "7 to 54": 30}, "modes_that_carry_the_most_heat": [{"branch": 1, "at": "q = (1/7, 0, 0)", "equivalent_wavevectors": 4, "frequency_cm-1": 14, "speed_km_per_s": 2.4, "lifetime_ps": 36, "percent_of_heat": 5.1}, {"branch": 3, "at": "q = (1/7, 0, 0)", "equivalent_wavevectors": 4, "frequency_cm-1": 22, "speed_km_per_s": 3.8, "lifetime_ps": 13, "percent_of_heat": 4.4}, {"branch": 3, "at": "q = (0, 0, 1/5)", "equivalent_wavevectors": 2, "frequency_cm-1": 20, "speed_km_per_s": 4.0, "lifetime_ps": 22, "percent_of_heat": 3.5}, {"branch": 2, "at": "q = (1/7, 0, 1/5)", "equivalent_wavevectors": 8, "frequency_cm-1": 20, "speed_km_per_s": 2.6, "lifetime_ps": 13, "percent_of_heat": 3.2}, {"branch": 1, "at": "q = (1/7, 0, 1/5)", "equivalent_wavevectors": 8, "frequency_cm-1": 15, "speed_km_per_s": 1.9, "lifetime_ps": 17, "percent_of_heat": 2.5}, {"branch": 1, "at": "q = (1/7, 1/7, 1/5)", "equivalent_wavevectors": 8, "frequency_cm-1": 20, "speed_km_per_s": 2.4, "lifetime_ps": 12, "percent_of_heat": 2.4}, {"branch": 3, "at": "q = (1/7, 1/7, 0)", "equivalent_wavevectors": 4, "frequency_cm-1": 32, "speed_km_per_s": 3.8, "lifetime_ps": 8.3, "percent_of_heat": 2.4}, {"branch": 2, "at": "q = (1/7, 0, 0)", "equivalent_wavevectors": 4, "frequency_cm-1": 16, "speed_km_per_s": 2.8, "lifetime_ps": 12, "percent_of_heat": 2.3}], "heat_capacity_weighted_anharmonic_linewidth_percent_of_frequency": 5.4, "cubic_forces_at_classical_thermal_displacements_percent_of_harmonic": 20, "four_phonon_percent_of_heat_carrying_phonons_scattering": 19, "tunnelling_percent_of_conductivity": 28}, "ground_state": {"method": "r²SCAN+rVV10", "program": "dft", "energy_above_hull_meV_per_atom": 18, "magnetic_order": "none"}, "notes_on_the_results": {"notes": ["The conductivity would be 24% higher without four-phonon scattering, and unchanged in the relaxation-time approximation.", "Our own correction for the longest sound waves, which phono3py's mesh samples poorly, gives 10% of the conductivity.", "The grains' walls are taken to scatter every phonon. The conductivity in grains includes 0.22 W/(m K) of tunnelling, which was calculated again with the walls' scattering added to the modes' widths. The values by axis within one grain include tunnelling.", "Tunnelling isn't calculated again for the mean values without four-phonon scattering and with one isotope of each element, but is held at 0.22 W/(m K).", "By the fitted force constants, the lowest optical mode at Γ is 50 cm⁻¹, moving the atoms mostly along c, with 94% of its kinetic energy on Ba (81% on Ba1 and 13% on Ba2); and the lowest mode of the waves that double the cell, at the zone-boundary point q = (0, 0, 1), is 33 cm⁻¹, with 81% of its kinetic energy on S (52% on S2 and 29% on S1) and 19% on Ba (19% on Ba1). Under 40 cm⁻¹ the fit can be off by tens of cm⁻¹, and can hide a weak instability. A mode can be low because its atoms are heavy, so these shares needn't show which atom is held most loosely.", "At 300 K its phonons are strongly damped. Heat then also shifts their frequencies, which is left out, and can change the value by a third or more.", "A separate calculation of its harmonic spectrum, by frozen waves, found no imaginary mode at its own wavevectors.", "The remaining notes are on the crystal's structure and ground state.", "The crystal lies 18 meV per atom above another structure of this formula, a measured one (COD 1562237) in space group Pnma."]}, "run_times": {"this_property": ["Drawing of randomly displaced supercells: 2 s on 4 vCPUs (AMD EPYC).", "r²SCAN+rVV10 single point, 70 runs: from 6 s (54 atoms, 4 k-points) to 41 s (90 atoms, 12 k-points) on 16 vCPUs, summing to 21 min.", "r²SCAN DFPT permittivity and Born charges with their ground state (18 atoms, 32 k-points, further k-points of its own for the field's response): 42 s on 16 vCPUs (Intel Xeon).", "phono3py and FourPhonon, phonon Boltzmann transport with three-phonon scattering and randomly sampled four-phonon processes, after a fit of force constants to given forces (18 atoms, 490 three-phonon q-points): 3.5 min on 16 vCPUs (Intel Xeon).", "Together these used 6.8 vCPU-hours."]}}